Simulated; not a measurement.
{"formula": "Pd8SnBi2", "space_group": "C2/m", "property": "optical response and colour of a metal", "method": {"name": "r²SCAN", "program": "dft", "known_error": "In our tests on 21 metals, its reflectance near 633 nm missed the measured one by 4 percentage points in the median, but by 19 to 28 in copper, TiN and AuAl₂, and in an earlier test by 38 in VN."}, "notes": ["The spectrum is that of independent particles, without local fields or spin–orbit coupling. The free electrons' damping isn't calculated, but taken as 0.1 eV. The transitions between bands are smeared by 0.1 eV, and their lifetimes, which would smooth peaks and dips, are left out.", "A reflectance is a flat surface's at normal incidence, and the colour is that of its mirror reflection in daylight. They and ε are means over polarisations. The film is free-standing and has that mean ε, and the sunlight is AM1.5G. The sphere is far smaller than the wavelength, and a value for a range is a mean over photon energy.", "The lowest plasmon is taken as the first energy at which ε₁ rises through zero with an ε₂ under 2, or under 5 if that zero is sharp."], "structure": {"cell": {"a": 15.134, "b": 4.183, "c": 6.35, "beta": 107.7}, "sites": [["Pd", "4i", 0.0826, 0, 0.446], ["Pd", "4i", 0.1708, 0, 0.9236], ["Pd", "4i", 0.3531, 0, 0.7996], ["Pd", "4i", 0.4663, 0, 0.2524], ["Sn", "2a", 0, 0, 0], ["Bi", "4i", 0.299, 0, 0.338]], "relaxed_in": "r²SCAN", "starting_structure": "a calculated one from the Alexandria database"}, "values": {"unscreened_plasma_energy_of_free_electrons_eV": 4.65, "least_unscreened_plasma_energy_over_polarisations_eV": 3.98, "polarisation_of_plasmon_and_onset": "in the direction in which the crystal conducts best", "lowest_plasmon_eV": null, "interband_onset_eV": null, "reflectance_percent": {"450 nm": 55, "550 nm": 59, "633 nm": 62, "650 nm": 62}, "permittivity_at_633_nm": {"ε1": -7.3, "ε2": 20}, "interband_ε2": {"0.5 eV": 58, "0.75 eV": 42, "1 eV": 45, "1.25 eV": 35, "1.5 eV": 27, "2 eV": 19, "3 eV": 10, "5 eV": 6.7}, "plasmonic_quality_−ε1/ε2_at_633_nm": 0.37, "colour_CIELAB": {"L*": 81, "a*": 0, "b*": 4, "C*": 4}, "sunlight_absorbed_by_an_opaque_piece_percent": 36, "daylight_through_a_10_nm_film_percent": 25, "width_of_hyperbolic_range_eV": 0.0, "absorption_of_a_small_sphere_in_water_um2_per_um3": {"400 to 700 nm": 19, "700 to 1350 nm": 4.4}, "mean_interband_ε2_from_800_to_2500_nm": 40}, "ground_state": {"method": "r²SCAN", "program": "dft", "energy_above_hull_meV_per_atom": 30, "magnetic_order": "none"}, "notes_on_the_results": {"notes": ["The free electrons' plasma energy is 4.65 eV (5.3 at 37° from c, 4.5 along b and 4.0 at 19° from a). The plasmon is given for light polarised in the direction in which the crystal conducts best. That polarisation's ε₁ first rises through zero at 10.69 eV, but with an ε₂ of 2.5 that is too damped to count as a plasmon. With such a loss a zero counts only if its width is under a fifth of its energy, and this one's width is more than that energy. That polarisation has no plasmon up to 24 eV.", "For light polarised in the direction in which the crystal conducts best, the ε₂ of the transitions between bands is already over 1 at 0.3 eV, the lowest energy that is looked at, so no onset is given.", "At 633 nm, depending on the polarisation, the reflectance runs from 60 to 63%, a contrast of 4 points by the unrounded values.", "The absorption of a small sphere of it in water has no strong, clear peak between 0.5 and 5 eV, but rises to 70 μm² per μm³ by 5 eV. The sphere's plasmon needs ε₁ near −3.5 and a small ε₂.", "From 0.76 eV to 1.11 eV, ε₁ is negative for one polarisation and positive for another, and that is the widest of several such stretches. But to count as hyperbolic it has to be larger in size than ε₂ in both, and no such range is 0.05 eV wide. Within that stretch it comes nearest at 0.92 eV, where ε is −27 + 47i at 34° from c and 9.9 + 46i at 16° from a."]}, "run_times": {"this_property": ["r²SCAN single point with independent-particle optics (11 atoms, 360 k-points, 180-point k-mesh for the optics, 193 bands, k·p interpolation between the k-points): 40 s on 16 vCPUs (AMD EPYC)."]}}